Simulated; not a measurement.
{"film": "amorphous Ga–Zn oxide (Ga:Zn = 5:1)", "defect": "two H in an oxygen vacancy", "series": "Pairs of H in oxygen vacancies in amorphous Ga–Zn oxide (Ga:Zn = 5:1), from site to site", "method": "Plane-wave PAW DFT in our DFT code, at the one k-point (¼, ¼, ¼) and at the film's own fixed lattice. r²SCAN found the structures, with the middle of a smooth cutoff at 330 eV in the searches and then at 540 eV. HSE06, DD-PBE0 and HISS are single points at those structures, at 510 eV. DD-PBE0 has 1/ε∞ = 0.309 of exact exchange, by the film's calculated ε∞, and HISS is a double range-separated hybrid. An even number of electrons was relaxed without spin, and then tested for a lower magnetic state in r²SCAN, but in the hybrids only at saddles with a narrow gap. \"HSE06, relaxed\" is no single point, but has each structure converged again in HSE06. At each charge DFT relaxed starting structures about the site, and for a full shell that stayed there a learned potential proposed more. The lowest form at the site was taken, which needn't be the lowest in the cell. Where hops were searched, it then settled, step by step, into any lower minimum that it reaches with its electrons kept, either over less than 0.2 eV or, if that minimum is no hop away, by a way no higher than its lowest hop. Values are for the settled form unless they say otherwise. At charge 0 only forms with both H on metals were searched, and others may lie lower. At +2, which was searched less widely, the pair is H₂, or one H on metal with a hydroxyl near it. A formation energy has the Fermi level at the conduction edge, counts O from ½O₂ and H from ½H₂ at rest, and has Kumagai and Oba's correction for a charge's images. A level (q/q′) is the Fermi level at which those charges tie. Levels are counted from the same method's conduction edge in the perfect cell, with its atoms at rest, so a negative one is in the gap and a positive one in the band. That edge is at Γ, from a 2×2×2 mesh. Electrons that spread over more than a quarter of the atoms are the band's, and give no value. Atoms' shares and charges, lengths and harmonic wavenumbers are r²SCAN's. A free energy adds the ideal gas and three modes for each atom that comes or goes, and no other change in the film's vibrations or edges. To see whether the glass itself had relaxed, each full shell's form was undone, with any missing O put back in the best of up to 25 holes. A form one hop away wasn't, and may include such a gain. It's the end of one of the lowest few hops, and others may end lower. In, Ga and Zn count as bonded to O within 2.65, 2.35 and 2.5 Å, and to H within 2.45, 2.2 and 2.25. A bond to O is broken or made if it passes that by 0.15 Å on both sides. Coordinates are in Å from the O, the vacant site, the H or the middle of two H.", "film's_making": "The film is modelled by 8 cubic, periodic and stoichiometric cells of 174 atoms, with no surface and no hydrogen of their own. A learned potential cooled each from a melt, at 10 K/ps from 1,900 to 700 K, at no pressure. r²SCAN relaxed the cells to zero pressure, though a cube keeps a shear stress of about 1 GPa, and aged them: it put a vacancy (neutral, and +2) or a proton at each O, or a hydride beside each metal atom, relaxed, undid that and relaxed again, and kept any form that was over 0.04 eV lower with no O–O or metal–metal bond. A wider search can still find lower ones. A sputtered or ALD film isn't made so, and its structure may differ.", "known_errors": "At 34 sites r²SCAN's search was repeated with twice the effort and another seed. Of their 60 forms, 49 kept their energy within 0.05 eV. Seven came out lower, by up to 0.4 eV (about 30% of r²SCAN's gap), and four higher, by up to 0.75. Forms in five compositions were relaxed again in cells eight times as large, in r²SCAN at the lower cutoff and with no new search. Some bare vacancies then gave their electrons to the band, and fell by 0.4 to 1.5 eV (30% of r²SCAN's gap or more), so the small cell can hold forms that a film wouldn't. They were all three neutral ones whose filled level lay within 0.3 eV of the conduction edge, three of 13 from there to 0.7, and seven of nine at +1 within 0.6, but none of 13 deeper forms. With electrons kept at the defect, 39 levels moved by 0.05 eV (root mean square; 4% of that gap), and 81 formation energies by 0.06, but 20 others, in which more than five atoms move over 0.5 Å, by 0.18 (15%). At the same structures, 16 r²SCAN levels differed in VASP by 0.04 eV, and 40 formation energies by 0.07 (root mean squares; 3 and 5% of the gap). From each method's conduction edge, 29 levels lay on average 0.57 eV higher in r²SCAN than in the RPA with G₀W₀'s edge, and 0.40 higher in HSE06 (19 and 14% of G₀W₀'s gap). DD-PBE0's and HISS's differed from the RPA's by 2 and 5% of it (root mean squares), though their gaps are 17% wider.", "lab_check": "We found no measured thermodynamic level or formation energy of this defect in an amorphous film, so those and their trends with composition are unchecked. HSE06's gap of amorphous InGaZnO₄ is 21% under measured ones, and DD-PBE0's and HISS's are 8 to 9% over.", "cell": {"atoms": "Ga60 Zn12 O102", "side_Å": 12.8, "film's_density_g/cm³": 5.2}, "site": "cell 8, site 132 (Ga3), an O that was chosen at random, apart from its cell's others", "that_O_in_the_perfect_film": {"its_metals_(and_how_many_O_each_has)": "Ga at 1.84 Å (4 O), Ga at 1.92 Å (5 O), Ga at 1.96 Å (5 O)", "Bader_charge_e": -1.34, "electron's_potential_energy_over_the_mean_at_O_eV": 0.04, "atoms_within_3.5_Å_xyz": "O 0.00 0.00 0.00; Ga -1.07 1.09 -1.02; Ga -0.37 -0.99 1.60; Ga 1.83 -0.66 -0.20; O 1.63 -0.92 1.67; O 1.40 -1.96 -1.55; O -0.32 -2.72 0.85; O -2.15 -0.47 2.00; O -0.40 2.76 -1.06; O -2.79 1.06 -0.32; O 2.55 0.44 -1.60; Ga -0.04 -2.92 -0.96; O -1.39 0.49 -2.74"}, "cell's_gap_eV": {"r²SCAN": 2.38, "HSE06": 3.63, "DD-PBE0": 4.95, "HISS": 4.63, "HSE06, relaxed": 3.66}, "calculated_static_permittivity_in_the_correction": 11.0, "charges": [{"charge": "+2", "starting_structures": "31", "hydrogen_is": "one H on metal and a hydroxyl", "hydrogen": [{"nearest_O_Å": 2.481, "its_metals": "Ga at 1.58 Å (3 O), Ga at 2.02 Å (4 O)", "other_H_Å": 3.191, "Bader_charge_e": -0.47}, {"nearest_O_Å": 0.973, "next_O_Å": 2.38, "between_those_O_Å": 3.06, "nearest_O's_metals": "Ga at 1.89 Å (4 O), Ga at 1.89 Å (3 O)", "other_H_Å": 3.191, "Bader_charge_e": 0.63}], "from_the_chosen_site_Å": 1.27, "film's_change": {"furthest_move": "O by 0.81 Å", "move_over_0.5_Å": "2 O and 1 Zn", "bonds_broken": "1 Ga–O and 2 Zn–O", "bonds_made": "1 Zn–O"}, "atoms_within_3.5_Å_xyz": "Ga -1.28 0.00 -0.06; O 0.05 1.34 0.04; H -0.69 -1.26 0.68; H 0.69 1.26 -0.68; O -1.49 -0.36 -1.83; Ga 1.95 -1.60 0.70; O 2.52 -0.44 -0.66; O 1.21 -1.15 2.27; O -2.88 0.41 0.68; Ga 0.58 2.74 1.20; O 1.29 -2.77 -0.60; Ga -0.49 -1.89 2.59; Ga 2.23 -1.78 -2.00", "H's_wavenumbers_cm⁻¹": [3631, 1904, 1076, 772, 712, 574], "formation_energy_eV": {"r²SCAN": 3.96, "HSE06": 4.32, "DD-PBE0": 5.42, "HISS": 5.24, "HSE06, relaxed": 4.36}, "of_which_the_images'_correction_in_r²SCAN_eV": 0.46, "to_add_for_a_free_energy_eV": {"for its O, against 0.2 bar of O₂": {"100 °C": -0.39}, "for its H, against 0.05 bar of H₂": {"100 °C": 0.77}, "note": "Those two gases can't be in equilibrium together. In H₂, water sets a far lower potential for O, which wasn't calculated."}}, {"charge": "+1", "starting_structures": "2, of which 2 gave electrons to the conduction band", "no_form": "r²SCAN found none here, and the hybrids weren't tried."}, {"charge": "0", "starting_structures": "36", "hydrogen_is": "two H on metals", "hydrogen": [{"nearest_O_Å": 2.657, "its_metals": "Ga at 1.62 Å (3 O), Ga at 2.13 Å (4 O)", "other_H_Å": 2.681, "Bader_charge_e": -0.49}, {"nearest_O_Å": 2.437, "its_metals": "Ga at 1.69 Å (4 O), Zn at 1.74 Å (4 O)", "other_H_Å": 2.681, "Bader_charge_e": -0.45}], "from_the_chosen_site_Å": 1.03, "film's_change": {"furthest_move": "O by 0.39 Å"}, "atoms_within_3.5_Å_xyz": "H -1.18 -0.49 -0.40; H 1.18 0.49 0.40; Ga 1.16 -0.99 -0.40; O 0.52 -1.69 1.26; Ga -1.96 0.58 -1.33; Zn 1.43 0.19 2.09; Ga -1.35 -1.68 1.36; O 1.79 -0.04 -2.00; O -1.20 2.22 -1.36; O 0.45 -2.25 -1.73; O -0.26 0.74 3.00; Ga -0.21 3.15 -0.15; O 2.91 -1.65 -0.36; O 1.48 3.00 0.58", "H's_wavenumbers_cm⁻¹": [1667, 1480, 1262, 750, 679, 586], "formation_energy_eV": {"r²SCAN": 4.36, "HSE06": 4.31, "DD-PBE0": 4.34, "HISS": 4.53, "HSE06, relaxed": 4.31}, "to_add_for_a_free_energy_eV": {"for its O, against 0.2 bar of O₂": {"100 °C": -0.39}, "for its H, against 0.05 bar of H₂": {"100 °C": 0.63, "250 °C": 0.87}, "note": "Those two gases can't be in equilibrium together. In H₂, water sets a far lower potential for O, which wasn't calculated."}}], "level_(+2/0)_from_the_conduction_edge_eV": {"r²SCAN": 0.2, "HSE06": 0.0, "DD-PBE0": -0.54, "HISS": -0.35, "HSE06, relaxed": -0.03}, "stable_charge_at_the_conduction_edge,_before_any_hop": {"r²SCAN": "+2", "HSE06": "0", "DD-PBE0": "0", "HISS": "0", "HSE06, relaxed": "0"}, "those_methods_agree_on_it": false, "formation_energy_of_this_site's_vacancy_with_no_H,_before_any_settling_elsewhere,_by_charge_eV": {"+2": {"r²SCAN": 4.39, "HSE06": 4.7, "DD-PBE0": 5.86, "HISS": 5.76, "HSE06, relaxed": 4.74}, "0": {"r²SCAN": 4.59, "HSE06": 4.41, "DD-PBE0": 4.51, "HISS": 4.77, "HSE06, relaxed": 4.4}}, "energy_of_filling_it_from_H₂,_for_each_H,_with_electrons_at_the_conduction_edge_eV": {"from charge 0 to 0": {"r²SCAN": -0.11, "HSE06": -0.05, "DD-PBE0": -0.08, "HISS": -0.12, "HSE06, relaxed": -0.05}, "from charge +2 to 0": {"r²SCAN": -0.01, "HSE06": -0.19, "DD-PBE0": -0.76, "HISS": -0.61, "HSE06, relaxed": -0.22}}, "note_on_the_runs": "A run of rough relaxations has up to four, with the time of all and the steps of the longest.", "run_times": ["rough r²SCAN relaxations of a search, in our DFT code, 22 runs (174 to 175 atoms): 65 to 1,682 s each on 4 vCPUs (AMD EPYC, AMD EPYC 9755, Intel Xeon).", "relaxations with a learned potential, and not DFT, 2 runs (175 atoms): 6 to 7 s each on one shared H100.", "r²SCAN relaxation and single point, in our DFT code, 3 runs (174 to 175 atoms): 141 to 387 s each on 8 vCPUs (AMD EPYC, AMD EPYC 9755).", "single points in HSE06, DD-PBE0, HISS, with the search for lower states, in our DFT code, 2 runs (174 to 175 atoms): 37 to 38 s each on one H100.", "HSE06 relaxation and single point, in our DFT code, 2 runs (174 to 175 atoms): 21 to 32 s each on one H100.", "r²SCAN force constants by finite differences, in our DFT code, 3 runs (174 to 175 atoms): 383 to 1,028 s each on 8 vCPUs (AMD EPYC 9755).", "single points in HSE06, DD-PBE0, HISS, with the search for lower states, in our DFT code (175 atoms): 1,744 s on 16 vCPUs (AMD EPYC 9755).", "HSE06 relaxation and single point, in our DFT code (175 atoms): 624 s on 16 vCPUs (Intel Xeon 6975P-C).", "the molecule O₂ in each method, in our DFT code (2 atoms): 44 s on one H200.", "the molecule H₂ in each method, in our DFT code (2 atoms): 41 s on one H200.", "single points in r²SCAN, HSE06, DD-PBE0, HISS, with the search for lower states, in our DFT code (174 atoms): 127 s on one H100.", "single points in HSE06, with the search for lower states, in our DFT code (174 atoms): 49 s on one H100."]}